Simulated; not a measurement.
{"formula": "BaCoTeO6", "space_group": "C2", "property": "surface energy and band edges", "of": {"face": "(0 0 1)", "termination": "half a plane of Ba, with 3 O at 1.84 Å beneath it as cut"}, "method": {"name": "r²SCAN+U (U = 2.3 eV on Co) on a slab, with HSE06 for the band edges that are marked so", "program": "dft", "known_error": "Magnets with a gap are untested, and on ten faces of other crystals ionisation energies were on average 0.8 eV too low in r²SCAN and 0.4 eV off in HSE06, and up to 1.7 and 1.1 too low. No slab in those tests had a U."}, "notes": ["The slab was started in the crystal's magnetic order, and no other was tried at the face.", "The band edges are the crystal's own, and leave out the face's states in the gap.", "The moments are sizes, for each element's outermost atoms, however deep those lie. Each is within a sphere whose radius is about 0.4 of its atom's shortest bond, so a change in that bond at the face changes the value by that alone.", "The cut leaves half of one plane on each side, and a face that ends in a whole plane can have very different values.", "The cut breaks 13.5 Ba–O (2.68 to 2.70 Å) bonds per nm², for the two new faces together.", "The slab is bare and stoichiometric. A learned potential (PET-OMat) chose its cut and starting positions, from which r²SCAN+U relaxed it, with its middle held. A reconstruction may have been missed.", "The values leave out spin–orbit coupling.", "The remaining notes are on the crystal's structure and ground state.", "The crystal's structure is within 0.1 Å of space group P312.", "In our tests on oxides, the gap in r²SCAN with a U missed measured ones by 0.5 eV on average, and was about as often too wide as too narrow.", "r²SCAN+U can choose the wrong magnetic order, or give one to a crystal that really has none.", "With a U, an order of the d orbitals can distort a crystal far more than it really does."], "caution": "Some of these results are doubtful; see the notes after them.", "structure": {"cell": {"a": 5.086, "b": 8.734, "c": 5.837, "beta": 90.56}, "sites": [["Ba", "2a", 0, 0, 0], ["Co", "2b", 0, 0.6698, 0.5], ["Te", "2b", 0, 0.3325, 0.5], ["O", "4c", 0.1124, 0.5029, 0.6855], ["O", "4c", 0.1875, 0.8032, 0.685], ["O", "4c", 0.1967, 0.1903, 0.6862]], "relaxed_in": "r²SCAN+U (U = 2.3 eV on Co)", "starting_structure": "a calculated one from the Alexandria database", "slab": {"atoms": 54, "thickness_A": 17.5, "surface_cell": {"a": 5.09, "b": 8.73, "gamma": 90.0}}}, "values": {"surface_energy_J_per_m2": 0.9, "ionisation_energy_eV": 3.91, "electron_affinity_eV": 1.99, "ionisation_energy_hse06_eV": 4.76, "electron_affinity_hse06_eV": 1.61, "gap_at_face_eV": 1.8, "filled_surface_states_above_valence_top_eV": 0.11, "tensile_surface_stress_averaged_over_directions_N_per_m": -0.5, "outer_atoms_move_out_from_slab_middle_A": {"Ba": -0.44}, "moment_within_spheres_of_topmost_atoms_μB": {"Co": 0.9}, "their_moment_within_spheres_in_the_crystal_μB": {"Co": 0.96}}, "ground_state": {"method": "r²SCAN+U", "program": "dft", "energy_above_hull_meV_per_atom": 3, "magnetic_order": "antiferromagnetic"}, "notes_on_the_results": {"notes": ["Those differ slightly, which adds to the error of any difference between the runs, and can by itself fail a check.", "In HSE06 the crystal and the slab may have their open shells in different states, so its band edges are less sure.", "In the slab's middle, the orbitals that have a U started from the crystal's own filling. Near its faces they went on from a thinner slab's, which had started from that too. The free atoms were slightly shaken. Some or all of the outer Co ions ended in another filling than the crystal's. The outer ions' other fillings weren't searched, and one may lie lower.", "The remaining notes are on the crystal's structure and ground state.", "The crystal's relaxation began in space group P312 with 9 atoms in the primitive cell, and didn't keep that symmetry."]}, "run_times": {"this_property": ["The learned potential PET-OMat, first guess at the structure, which DFT may not use (18 atoms): 17 s on 4 vCPUs (Intel Xeon).", "The learned potential PET-OMat, screening and relaxations of candidate slabs, 6 runs: from 65 s (at most 96 atoms, 1 face) to 5.7 min (at most 96 atoms, 12 faces) on 16 vCPUs, summing to 15 min.", "r²SCAN+U single point, with its SCF unconverged, 3 runs (90 atoms, spin-polarised, cell with vacuum): from 23 min (6 k-points) to 39 min (9 k-points) on 16 vCPUs, summing to 89 min.", "r²SCAN+U single point, 2 runs (90 atoms, spin-polarised, cell with vacuum): 55 min (6 k-points) and 4.4 h (9 k-points) on 32 vCPUs.", "r²SCAN+U single point, 2 runs (18 atoms, spin-polarised): 43 s (42 k-points) and 82 s (54 k-points) on 4 vCPUs.", "r²SCAN+U single point, 9 runs (spin-polarised): from 13 s (18 atoms, 60 k-points) to 26 min (90 atoms, 48 k-points, cell with vacuum) on 16 vCPUs, summing to 62 min.", "r²SCAN+U single point (90 atoms, 56 k-points, spin-polarised, cell with vacuum): 23 min on 32 vCPUs (AMD EPYC).", "r²SCAN+U relaxation in a fixed cell, 3 runs (spin-polarised): from 55 s (18 atoms, 60 k-points, 8 steps) to 2.1 min (36 atoms, 8 k-points, cell with vacuum, 7 steps) on 16 vCPUs (AMD EPYC), summing to 4.8 min.", "r²SCAN+U single point with band energies (54 atoms, 12 k-points, bands at 29 k-points, spin-polarised, cell with vacuum): 2.1 min on 16 vCPUs (AMD EPYC).", "r²SCAN+U single point with band energies (18 atoms, 36 k-points, bands at 1 k-point, spin-polarised): 27 s on 4 vCPUs (AMD EPYC).", "HSE06 single point with band energies (18 atoms, 36 k-points, bands at 2 k-points, spin-polarised): 69 s on 16 vCPUs (AMD EPYC).", "HSE06 single point (36 atoms, 6 k-points, spin-polarised, cell with vacuum): 51 min on 16 vCPUs (AMD EPYC).", "r²SCAN+U single point, unfinished (90 atoms, 6 k-points, spin-polarised, cell with vacuum): 5.0 h on 32 vCPUs (AMD EPYC).", "Together these used 404 vCPU-hours.", "These runs were for 5 cuts of its faces together."]}}